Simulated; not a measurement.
{"formula": "NaCd4SbP2", "space_group": "R-3m", "property": "relaxed structure and formation energy", "method": {"name": "r²SCAN+rVV10", "program": "dft"}, "notes": ["A learned potential took the relaxation's first steps, and DFT finished it. No distortion of lower symmetry was looked for, except any that an order of spins or orbitals brings, so the crystal may be unstable against one.", "The hull is built from a list of measured and predicted phases of these elements, in the same method. Most of those were relaxed by a learned potential and then loosely by DFT, which in a few left the potential's cell as it was.", "A label such as Cd1 counts that element's sites, in the structure's order.", "Our list of phases has no other structure of this formula, so none was compared."], "caution": "Some of these results are doubtful; see the notes after them.", "structure": {"cell": {"a": 4.433, "c": 34.28}, "sites": [["Na", "3a", 0, 0, 0], ["Cd", "6c", 0, 0, 0.2062], ["Cd", "6c", 0, 0, 0.3962], ["Sb", "3b", 0, 0, 0.5], ["P", "6c", 0, 0, 0.2816]], "relaxed_in": "r²SCAN+rVV10", "before_relaxation": {"source": "a calculated one, made by putting other elements into a structure from the Materials Project or the Crystallography Open Database and relaxing it with the learned potential PET-OMat", "space_group": "R-3m", "cell": {"a": 4.478, "c": 35.726}, "sites": [["Na", "3a", 0, 0, 0], ["Cd", "6c", 0, 0, 0.2069], ["Cd", "6c", 0, 0, 0.3948], ["Sb", "3b", 0, 0, 0.5], ["P", "6c", 0, 0, 0.2802]]}}, "values": {"formation_energy_eV_per_atom": -0.228, "energy_above_hull_meV_per_atom": 12, "cohesive_energy_eV_per_atom": 2.27, "band_gap_eV": 0.05, "gap_is_direct": true, "least_direct_gap_eV": 0.05, "density_g_per_cm3": 5.61, "volume_Å3_per_atom": 24.3, "magnetic_order": "none", "formation_energy_with_spin_orbit_eV_per_atom": -0.227, "band_gap_with_spin_orbit_eV": 0.0, "states_at_fermi_level_with_spin_orbit_per_eV_per_atom": 0.014, "dimensions_of_bonding": 3, "is_polar": false, "nearest_neighbours_Å": {"Cd–P": 2.58, "Cd–Sb": 2.9, "Na–P": 3.11}, "neighbours": {"Na": "6 P at 3.11 Å and 6 Cd at 3.35 Å [NaP₆ octahedron]", "Cd1": "1 P at 2.58 Å and 3 Sb at 2.90 Å [CdPSb₃ tetrahedron, angles 100 to 118°]", "Cd2": "3 P at 2.59 Å, 3 Na at 3.35 Å, 3 Cd at 3.38 Å and 1 Sb at 3.56 Å", "Sb": "8 Cd (6 at 2.90 and 2 at 3.56 Å)", "P": "4 Cd (1 at 2.58 and 3 at 2.59 Å) and 3 Na at 3.11 Å"}, "lowest_mixture_of_other_formulas": [{"formula": "Cd3P2", "space_group": "P4_2/nmc", "share_of_atoms": 0.625, "formation_energy_eV_per_atom": -0.123, "structure_is_from": "the Materials Project"}, {"formula": "NaCdSb", "space_group": "P6_3mc", "share_of_atoms": 0.375, "formation_energy_eV_per_atom": -0.434, "structure_is_from": "our own calculations"}], "energy_above_that_mixture_meV_per_atom": 12}, "notes_on_the_results": {"notes": ["The values with spin–orbit coupling rest on a further run, with no atom moved. All the others leave it out. The states at the Fermi level that it has with the coupling are averaged over about 0.1 eV, and the mesh of k-points doesn't resolve so few.", "With a gap as narrow as this crystal's, r²SCAN+rVV10 can put the wrong valley lowest, as it does in Ge.", "Through its 6 P, Na shares edges with 6 Na and 6 Cd, and corners with 12 Cd. Through its 1 P, Cd1 shares corners with 3 Na and 3 Cd (Cd–P–Cd 82°). Through its 3 P, Cd2 shares edges with 3 Na, and corners with 3 Na and 9 Cd (Cd–P–Cd 82 to 118°). That count leaves out Sb.", "The formation energy is relative to bcc Na, hcp Cd, rhombohedral Sb and black P (measured enthalpies usually start from red P or else from white P, which lies higher).", "No lower state came from starting with parallel spins.", "The band gap is direct, at Γ.", "With spin–orbit coupling it has no gap, as the valence and conduction bands overlap by at least 0.10 eV.", "In r²SCAN+rVV10, a gap as narrow as this crystal's is often half the real one, or less."], "on_the_method": {"known_error": "On compounds with a large volume per atom in our tests, it missed measured formation enthalpies by 0.06 eV per atom and volumes by 1.7% on average. Its competing phases and elements may have used any of our builds. Put on one zero, their energies agreed within 0.13 meV per atom in nine of ten, but about one magnetic run in fifty ended in another state."}}, "run_times": {"relaxation_and_ground_state": ["The learned potential PET-MAD, first guess at the structure, which DFT may not use (8 atoms): 14 s on 4 vCPUs (AMD EPYC).", "r²SCAN+rVV10 single point, 6 runs (8 atoms): from 6 s (50 k-points, spin-polarised) to 36 s (578 k-points) on 4 vCPUs (Intel Xeon), summing to 1.9 min.", "r²SCAN+rVV10 relaxation (8 atoms, 242 k-points, 5 steps): 7 s on 16 vCPUs (Intel Xeon).", "r²SCAN+rVV10 single point with band energies (8 atoms, 338 k-points, bands at 144 k-points): 12 s on 16 vCPUs (Intel Xeon).", "r²SCAN+rVV10 single point with band energies, 2 runs (8 atoms, 338 k-points): 7 s (bands at 25 k-points) and 10 s (bands at 3 k-points) on 4 vCPUs.", "r²SCAN+rVV10+SOC single point with band energies (8 atoms, 169 k-points, bands at 7 k-points): 11 s on 16 vCPUs (Intel Xeon).", "r²SCAN+rVV10+SOC single point with density of states (8 atoms, 100 k-points, 800-point k-mesh for the density of states): 1.7 min on 16 vCPUs (Intel Xeon).", "Together these used 45 vCPU-minutes."]}}